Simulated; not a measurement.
{"formula": "TlV5Se8", "space_group": "Cm", "property": "magnetic ordering temperature, exchange couplings and magnons", "method": {"name": "r²SCAN linear response, with a classical Monte Carlo", "program": "The DFT code and UppASD 6.0.2"}, "notes": ["These values belong to the calculated collinear order, which may well not be the real one, and another order would have others.", "The spins are turned slightly, with all the electrons free to relax, and the energy is mapped on E = −Σ J e·e over pairs of unit vectors, so a positive J favours parallel spins.", "The model leaves out anisotropy, which can hold a collinear order against a small gain.", "The Curie–Weiss temperature is much rougher than an ordering temperature, and can have the wrong sign where couplings compete.", "A coupling's neighbours are the number of such pairs that an atom of its first site has, on average.", "With the same couplings, quantum spins S would have mean-field and Curie–Weiss temperatures (S + 1)/S times as large as these classical ones.", "An element's sites are numbered as they come in the structure.", "The values leave out spin–orbit coupling.", "The remaining notes are on the crystal's structure and ground state.", "r²SCAN can choose the wrong magnetic order, or give one to a crystal that really has none."], "caution": "Some of these results are doubtful; see the notes after them.", "values": {"curie_temperature_K": null, "mean_field_temperature_K": 664, "curie_weiss_temperature_K": 585, "model_keeps_the_order": false, "magnon_bandwidth_meV": null, "mean_spins_with_what_they_induce_μB": {"V3": 1.92, "V5": 2.05, "V1": 2.01, "V4": 1.91, "V2": 2.11}, "chief_couplings": [{"pair": "V1–V2", "distance_Å": 3.14, "neighbours": 1, "J_meV": 20.1}, {"pair": "V3–V5", "distance_Å": 3.22, "neighbours": 2, "J_meV": 72.8}, {"pair": "V4–V2", "distance_Å": 3.25, "neighbours": 2, "J_meV": 78.5}, {"pair": "V5–V4", "distance_Å": 3.26, "neighbours": 1, "J_meV": -13.7}, {"pair": "V3–V3", "distance_Å": 3.66, "neighbours": 2, "J_meV": -2.0}, {"pair": "V5–V5", "distance_Å": 3.66, "neighbours": 2, "J_meV": 7.6}, {"pair": "V1–V1", "distance_Å": 3.66, "neighbours": 2, "J_meV": 16.8}, {"pair": "V4–V4", "distance_Å": 3.66, "neighbours": 2, "J_meV": 12.8}, {"pair": "V1–V4", "distance_Å": 4.7, "neighbours": 2, "J_meV": 4.7}, {"pair": "V3–V2", "distance_Å": 4.79, "neighbours": 2, "J_meV": 2.9}, {"pair": "V5–V1", "distance_Å": 4.03, "neighbours": 2, "J_meV": 4.2}]}, "structure": {"cell": {"a": 18.847, "b": 3.663, "c": 8.948, "beta": 105.18}, "sites": [["Tl", "2a", 0, 0, 0], ["V", "2a", 0.1489, 0, 0.4674], ["V", "2a", 0.2003, 0, 0.8307], ["V", "2a", 0.4818, 0, 0.4924], ["V", "2a", 0.7762, 0, 0.1293], ["V", "2a", 0.8431, 0, 0.5043], ["Se", "2a", 0.0646, 0, 0.6443], ["Se", "2a", 0.2543, 0, 0.3269], ["Se", "2a", 0.3263, 0, 0.9931], ["Se", "2a", 0.4067, 0, 0.6799], ["Se", "2a", 0.5727, 0, 0.3102], ["Se", "2a", 0.6512, 0, 0.9732], ["Se", "2a", 0.7325, 0, 0.6436], ["Se", "2a", 0.9154, 0, 0.3141]], "relaxed_in": "r²SCAN", "starting_structure": "a measured one from the Crystallography Open Database"}, "ground_state": {"method": "r²SCAN", "program": "dft", "energy_above_hull_meV_per_atom": 4, "magnetic_order": "ferromagnetic", "kind_of_order_is_decided_in_this_method": false}, "notes_on_the_results": {"notes": ["In this calculation it is an insulator, with a gap of 0.20 eV. That is judged on a k-mesh, between whose points so narrow a gap may close.", "All of one atom's couplings add up to: V3 +158, V5 +157, V1 +81.6, V4 +192, V2 +173 meV. The model fades them out between 7 and 14 Å, and each sum is of the faded ones, though the chief couplings are given whole.", "Cooled in UppASD, the model ends in a spiral with a period of about 38 Å, 0.45 meV per spin below this order. That gain is 0.6% of the cooled state's energy. In that state the V5–V4 pairs at 3.26 Å that are parallel in this order have a mean cosine of −0.30, and the V5–V2 pairs at 6.20 Å that are parallel in this order have a mean cosine of −0.32.", "In a classical Monte Carlo (UppASD) the cooled state orders at 186 K, against 664 K in mean field. Since that state isn't the collinear order that was calculated, only the mean-field figure, which is nearly the same for both, is given as a value.", "The response is on a k-mesh of 108 points, with a smearing of 0.05 eV. The DFT code warned that this smearing is too wide for a gap on that mesh, so the couplings may be far from those at 0 K.", "The remaining notes are on the crystal's structure and ground state.", "Its volume ends 8% larger than in the measured structure from which it began, which is beyond the usual error.", "The crystal's relaxation began in space group C2/m with 14 atoms in the primitive cell, and didn't keep that symmetry.", "The magnetic order is undecided, since an order that lay near or below parallel spins in rougher runs has no final run on this structure.", "Calculated moments can open a gap as narrow as this crystal's in one that is really a metal, as r²SCAN's do in TaSe₂, though a real gap may also be wider."]}, "run_times": {"this_property": ["r²SCAN single point (14 atoms, 60 k-points, spin-polarised, light settings): 29 s on 4 vCPUs (AMD EPYC).", "r²SCAN single point with exchange couplings (14 atoms, 108 k-points, spin-polarised): 11 min on 16 vCPUs (Intel Xeon).", "UppASD, classical Heisenberg Monte Carlo temperature scan with the model's ground state (5 spins and 472 couplings per cell, supercells of some thousands of spins): 4.7 min on 2 vCPUs (AMD EPYC).", "Together these used 3.0 vCPU-hours."]}}